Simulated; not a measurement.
{"formula": "MoMnCo", "space_group": "Imma", "property": "plasma frequency and Fermi velocity", "method": {"name": "r²SCAN", "program": "The DFT code and BoltzTraP2 26.3.1", "known_error": "In our tests on 28 metals, its plasma frequencies missed the measured ones by 13% in the median and were mostly too high, most of all in the magnets Fe and FeSn, at 1.7 and 2.6 times the measured."}, "notes": ["BoltzTraP2 interpolated the bands from 2112 irreducible k-points. The sums over the Fermi surface are at 300 K, without spin–orbit coupling. The plasma frequency is Drude's, unscreened. All electrons are taken to have one mean free path λ, which isn't calculated. Correlations that make electrons heavier are left out.", "These are the figures of the magnetic order that is given, and can change much with that order.", "The remaining notes are on the crystal's structure and ground state.", "r²SCAN puts the magnetic metals Cr, Fe and Co too low in energy beside many of their compounds, so one that has been made can seem unstable, most of all where that element is among its competing phases.", "r²SCAN can give a metal moments that are too large, or that the real one lacks, and can choose the wrong order."], "values": {"plasma_frequency_eV": 3.38, "rms_fermi_velocity_1e5_m_per_s": 3.07, "resistivity_times_mean_free_path_1e-16_ohm_m2": 14.3, "lowest_plasma_frequency_eV": 3.3, "highest_plasma_frequency_eV": 3.46, "resistivity_times_mean_free_path_along_best_axis_1e-16_ohm_m2": 14.0, "resistivity_times_mean_free_path_along_worst_axis_1e-16_ohm_m2": 14.6}, "structure": {"cell": {"a": 4.69, "b": 4.795, "c": 6.69}, "sites": [["Mo", "4e", 0, 0.25, 0.6283], ["Mn", "4c", 0.25, 0.25, 0.25], ["Co", "4a", 0, 0, 0]], "relaxed_in": "r²SCAN", "starting_structure": "a calculated one from the Alexandria database"}, "ground_state": {"method": "r²SCAN", "program": "dft", "energy_above_hull_meV_per_atom": 199, "magnetic_order": "antiferromagnetic"}, "notes_on_the_results": {"notes": ["The plasma frequency is 3.46 eV along b, 3.36 along c and 3.30 along a, with a root mean square of 3.38. On their own k-mesh, these sums have 0.58 states per eV and atom at the Fermi level.", "The resistivity times λ is 14.0 × 10⁻¹⁶ Ω m² along b, 14.4 along c and 14.6 along a, with a harmonic mean of 14.3."]}, "run_times": {"this_property": ["r²SCAN single point with band energies, 7 runs (6 atoms, 1,152 k-points, spin-polarised): from 18 s (bands at 282 k-points) to 26 s (bands at 704 k-points) on 16 vCPUs (AMD EPYC), summing to 2.6 min.", "BoltzTraP2, band interpolation and Boltzmann transport, 3 runs (6 atoms, 10 bands): from 7 s (282 irreducible k-points) to 24 s (2,112 irreducible k-points) on 4 vCPUs (AMD EPYC), summing to 39 s.", "Together these used 44 vCPU-minutes."]}}